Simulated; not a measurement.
{"property": "migration barrier, by several methods", "host": "TiO2", "host_structure": "anatase", "defect": "interstitial Zn", "charge": 2, "unpaired_electrons": 0, "definition": "The highest point of the lowest path that was found on which the guest can travel without end in at least one direction, counted from the defect's lowest form (a form is a relaxed local minimum), at a fixed charge and spin. As for diffusion in equilibrium, the path needn't pass through that form, though a guest that starts there has to get out of it first. The guest may take a host atom's site while that atom stays beside it (within 3.3 Å for the lowest form, unless the path has a lower one, and about 4.7 Å on the way, or 0.3 Å more in the larger cell). It leaves out the energy to form the defect, and any trapping at others. That path is r²SCAN's, for travel in all three dimensions. A rough first look in r²SCAN tried the charges +2 and 0, and set aside 0, for which it had no lowest form that held its carriers. This one was taken as the only one left. It needn't be the stable one at a given Fermi level.", "in_every_method": "The structures are r²SCAN's, in fixed supercells on the host's r²SCAN lattice, and the other methods' values are at those. A method shares the doubts of those that it builds on. There is no zero-point, thermal or spin–orbit term, and the two functionals have no added dispersion term. The values are for supercells with no spin polarisation, and a state with opposite moments on two parts of the defect can be lower. A charged cell has a uniform background, and no correction, which would nearly cancel in a barrier.", "check_against_measurements": "The only measured barriers of interstitials in oxides were of H, Li and He in TiO₂, SnO₂ and In₂O₃. The methods agreed far better with each other than with those. The search can miss a lower form or path, which no later method would mend, and a measured barrier can include trapping or be along a harder direction.", "methods": [{"method": "r²SCAN", "program": "dft", "how": "Plane-wave PAW DFT, on the host's r²SCAN lattice, with the supercell fixed and all atoms free. Forms were relaxed from many starts and joined by climbing-image elastic bands, in r²SCAN at 420 eV, in 96 sites with one mean-value k-point. The search then went on from its low forms and hops in 216 sites with one mean-value k-point. In all it took 41 relaxations and 21 bands in r²SCAN. r²SCAN's barrier is from single points on the deciding structures, at 520 eV with 2×2×2 k-points. Those runs were made earlier, and aren't among the times below.", "known_error": "It missed 5 measured barriers in oxides by 0.42 eV on average (at worst 1.16 too low).", "barrier_eV": 0.64}, {"method": "HSE06", "program": "dft", "how": "r²SCAN's value, plus the change from r²SCAN to HSE06 in self-consistent single points, in 96 sites at 520 eV with one mean-value k-point.", "known_error": "It missed 5 measured barriers in oxides by 0.44 eV on average (at worst 1.17 too low).", "barrier_eV": 0.67}, {"method": "RPA+ on r²SCAN's orbitals", "program": "dft", "how": "r²SCAN's value, plus the change from r²SCAN to exact exchange with random-phase correlation and a local short-range correction, evaluated once on r²SCAN's orbitals. That is for the whole cell of 96 sites at 500 eV, without the cores' correlation, at the one k-point (½, ½, 0).", "known_error": "It missed 5 measured barriers in oxides by 0.47 eV on average (at worst 1.16 too low). Another k-point moved its change by up to 0.24 eV in a test with a small gap, and by 0.03 or less in four others.", "barrier_eV": 0.68, "each_run_with_its_scf": ["28.9 minutes on 32 vCPUs, with 24 GiB", "27.5 minutes on 32 vCPUs, with 24 GiB"]}, {"method": "RPA+ on HSE06's orbitals", "program": "dft", "how": "HSE06's value, plus the change from HSE06 to exact exchange with random-phase correlation and a local short-range correction, evaluated once on HSE06's orbitals. That is for the whole cell of 96 sites at 500 eV, without the cores' correlation, at the one k-point (½, ½, 0).", "known_error": "It missed 5 measured barriers in oxides by 0.47 eV on average (at worst 1.16 too low). Other k-points moved its change by up to 0.05 eV in five hops in Si and Ge.", "barrier_eV": 0.7, "each_run_with_its_scf": ["34.9 minutes on 32 vCPUs, with 34 GiB", "34.3 minutes on 32 vCPUs, with 34 GiB"]}, {"method": "CCSD(T) embedded in RPA+", "program": "dft", "how": "The value in RPA+ on HSE06's orbitals, plus the change when coupled cluster with singles, doubles and perturbative triples replaces it for 66 electrons on and around 1 Zn and 7 O, in the same cell and at the same k-point. It keeps about 8 to 11 virtual natural orbitals for each occupied one, with an MP2 correction for more. The rest of the crystal stays in RPA+.", "known_error": "It missed 5 measured barriers in oxides by 0.46 eV on average (at worst 1.13 too low). A larger region or more virtual orbitals moved it by up to 0.03 eV in five simple closed-shell hops.", "barrier_eV": 0.68, "each_run_with_its_scf_and_rpa": ["76.6 minutes on 32 vCPUs, with 42 GiB", "78.5 minutes on 32 vCPUs, with 41 GiB"]}], "warnings_in_those_runs": {"correlation_precision": "With these settings, the correlated method runs partly below double precision."}, "structures": {"about": "r²SCAN's places in the smaller cell, in Å, of the atoms near the change, at the minimum and then at the saddle, where like atoms are paired by nearness. The saddle needn't lie beside the minimum, so the arrows needn't show a single hop, and an atom's periodic image may be nearer to the guest than the place that is shown. A star marks CCSD(T)'s region.", "unit_cell_ang": [[3.778, 0.0, 0.0], [0.0, 3.778, 0.0], [0.0, 0.0, 9.583]], "supercell_ang": [[-7.556, -7.556, 0.0], [7.556, -7.556, 0.0], [0.0, 7.556, 9.583]], "atoms": ["Zn* 0.00 0.00 0.00 → 0.00 0.94 0.72", "O* 0.00 1.80 -0.84 → 0.00 2.00 -0.90", "O* 0.00 0.00 2.19 → 0.00 -0.11 2.34", "O* -1.95 0.00 -0.09 → -1.76 0.02 -0.05", "O* 1.95 0.00 -0.08 → 1.76 0.02 -0.05", "O* 0.00 -1.80 -0.84 → 0.00 -1.91 -0.87", "O* 1.93 1.89 1.50 → 1.76 1.87 1.49", "O* -1.93 1.89 1.50 → -1.76 1.87 1.49", "Ti 2.00 1.98 -0.49 → 2.05 1.98 -0.57", "Ti -2.00 1.99 -0.49 → -2.05 1.98 -0.57", "Ti 2.00 0.00 1.97 → 2.05 -0.10 2.01", "Ti -2.00 0.00 1.97 → -2.05 -0.10 2.01", "Ti -2.00 -1.98 -0.49 → -1.89 -1.88 -0.49", "Ti 2.00 -1.99 -0.49 → 1.89 -1.88 -0.49", "O -1.93 -1.89 1.50 → -2.00 -1.90 1.52", "O 1.93 -1.89 1.50 → 2.00 -1.90 1.52", "O 0.00 0.00 -3.24 → 0.00 0.01 -3.25", "O 0.00 3.75 2.33 → 0.00 3.80 2.31"]}, "run_times": ["r²SCAN single point, in the DFT code, 2 runs (97 atoms): 11 to 12 s each on 16 vCPUs (AMD EPYC).", "HSE06 single point, in the DFT code, 2 runs (97 atoms): 55 s each on 16 vCPUs (AMD EPYC).", "RPA+ single point on r²SCAN's orbitals, in the DFT code, 2 runs (97 atoms): 1,654 to 1,738 s each on 32 vCPUs (AMD EPYC).", "RPA+ single point on HSE06's orbitals, in the DFT code, 2 runs (97 atoms): 2,061 to 2,094 s each on 32 vCPUs (AMD EPYC).", "CCSD(T) within RPA+ single point on HSE06's orbitals, in the DFT code, 2 runs (97 atoms): 4,597 to 4,711 s each on 32 vCPUs (AMD EPYC)."]}